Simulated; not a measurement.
{"formula": "Na2Co(H2P2O7)2·4H2O", "space_group": "P2_1/m", "property": "electric field gradients and quadrupole couplings", "method": {"name": "r²SCAN+U+rVV10 (U = 2.3 eV on Co)", "program": "dft", "known_error": "In our tests on 74 crystals, none a known magnet or with a U, 83 quadrupole couplings lay typically 10% from the measured ones, but small ones can be far off, and in four salts with nearly degenerate d orbitals Fe's Mössbauer splittings were mostly 1.6 to 3 times too large."}, "notes": ["The gradients are for atoms at rest. Vzz is the tensor's principal value of largest size. A coupling is the size of eQVzz/h, for the isotope's tabulated quadrupole moment Q (Stone, IAEA, INDC(NDS)-0833, 2021). A site's number counts its element's sites in the structure's order.", "The gradients are those of the magnetic state, whose order, uneven filling of the orbitals or slight distortion can give a site a gradient or an asymmetry that the structure's symmetry forbids. Where it makes a site's atoms differ, the largest is given. An NQR line leaves out the hyperfine field of that order, which would split it.", "Our tests had no ²H. Where water or a CH₃, NH₃ or NH₄ group turns, a measured coupling is an average, and can be far smaller.", "The remaining notes are on the crystal's structure and ground state.", "In our tests on oxides, the gap in r²SCAN with a U missed measured ones by 0.5 eV on average, and was about as often too wide as too narrow.", "r²SCAN+U+rVV10 can choose the wrong magnetic order, or give one to a crystal that really has none."], "caution": "Some of these results are doubtful; see the notes after them.", "values": {"sites": {"Na1": {"Vzz_1e21_V_per_m2": -1.19, "asymmetry": 0.33, "Vzz_axis": "towards a neighbouring O", "isotope": "23Na", "quadrupole_coupling_size_MHz": 2.99, "highest_NQR_line_MHz": 1.52}, "Na2": {"Vzz_1e21_V_per_m2": -1.53, "asymmetry": 0.68, "Vzz_axis": "towards a neighbouring O", "isotope": "23Na", "quadrupole_coupling_size_MHz": 3.86, "highest_NQR_line_MHz": 2.07}, "Co": {"Vzz_1e21_V_per_m2": -9.54, "asymmetry": 0.79, "isotope": "59Co", "quadrupole_coupling_size_MHz": 96.9, "highest_NQR_line_MHz": 19.4}, "H1": {"Vzz_1e21_V_per_m2": 4.46, "asymmetry": 0.14, "isotope": "2H", "quadrupole_coupling_size_MHz": 0.308, "highest_NQR_line_MHz": 0.242}, "H2": {"Vzz_1e21_V_per_m2": 4.13, "asymmetry": 0.16, "isotope": "2H", "quadrupole_coupling_size_MHz": 0.285, "highest_NQR_line_MHz": 0.225}, "H3": {"Vzz_1e21_V_per_m2": 3.83, "asymmetry": 0.11, "isotope": "2H", "quadrupole_coupling_size_MHz": 0.265, "highest_NQR_line_MHz": 0.206}, "H4": {"Vzz_1e21_V_per_m2": 2.33, "asymmetry": 0.13, "isotope": "2H", "quadrupole_coupling_size_MHz": 0.161, "highest_NQR_line_MHz": 0.126}, "H5": {"Vzz_1e21_V_per_m2": 2.18, "asymmetry": 0.17, "isotope": "2H", "quadrupole_coupling_size_MHz": 0.151, "highest_NQR_line_MHz": 0.119}, "H6": {"Vzz_1e21_V_per_m2": 3.02, "asymmetry": 0.13, "isotope": "2H", "quadrupole_coupling_size_MHz": 0.209, "highest_NQR_line_MHz": 0.163}, "H7": {"Vzz_1e21_V_per_m2": 3.62, "asymmetry": 0.13, "isotope": "2H", "quadrupole_coupling_size_MHz": 0.25, "highest_NQR_line_MHz": 0.195}, "P1": {"Vzz_1e21_V_per_m2": 5.68, "asymmetry": 0.96}, "P2": {"Vzz_1e21_V_per_m2": 5.45, "asymmetry": 0.75}, "O1": {"Vzz_1e21_V_per_m2": -13.7, "asymmetry": 0.85, "isotope": "17O", "quadrupole_coupling_size_MHz": 8.45, "highest_NQR_line_MHz": 2.29}, "O2": {"Vzz_1e21_V_per_m2": -11.7, "asymmetry": 0.74, "isotope": "17O", "quadrupole_coupling_size_MHz": 7.25, "highest_NQR_line_MHz": 2.0}, "O3": {"Vzz_1e21_V_per_m2": -14.3, "asymmetry": 0.66, "isotope": "17O", "quadrupole_coupling_size_MHz": 8.83, "highest_NQR_line_MHz": 2.47}, "O4": {"Vzz_1e21_V_per_m2": -16.5, "asymmetry": 0.72, "isotope": "17O", "quadrupole_coupling_size_MHz": 10.2, "highest_NQR_line_MHz": 2.83}, "O5": {"Vzz_1e21_V_per_m2": 11.2, "asymmetry": 0.8, "isotope": "17O", "quadrupole_coupling_size_MHz": 6.94, "highest_NQR_line_MHz": 1.9}, "O6": {"Vzz_1e21_V_per_m2": 8.01, "asymmetry": 0.16, "isotope": "17O", "quadrupole_coupling_size_MHz": 4.96, "highest_NQR_line_MHz": 1.48}, "O7": {"Vzz_1e21_V_per_m2": 11.3, "asymmetry": 0.74, "isotope": "17O", "quadrupole_coupling_size_MHz": 7.02, "highest_NQR_line_MHz": 1.94}, "O8": {"Vzz_1e21_V_per_m2": 8.25, "asymmetry": 0.23, "isotope": "17O", "quadrupole_coupling_size_MHz": 5.11, "highest_NQR_line_MHz": 1.52}, "O9": {"Vzz_1e21_V_per_m2": 8.72, "asymmetry": 0.3, "isotope": "17O", "quadrupole_coupling_size_MHz": 5.4, "highest_NQR_line_MHz": 1.59}, "O10": {"Vzz_1e21_V_per_m2": 8.3, "asymmetry": 0.27, "isotope": "17O", "quadrupole_coupling_size_MHz": 5.13, "highest_NQR_line_MHz": 1.52}, "O11": {"Vzz_1e21_V_per_m2": 12.9, "asymmetry": 0.43, "isotope": "17O", "quadrupole_coupling_size_MHz": 7.96, "highest_NQR_line_MHz": 2.31}}}, "structure": {"cell": {"a": 7.82, "b": 11.445, "c": 8.977, "beta": 112}, "sites": [["Na", "2e", 0.0172, 0.25, 0.0466], ["Na", "2e", 0.7553, 0.25, 0.5901], ["Co", "2e", 0.473, 0.25, 0.2372], ["H", "2e", 0.0821, 0.25, 0.391], ["H", "2e", 0.8725, 0.25, 0.3073], ["H", "4f", 0.1092, 0.1813, 0.785], ["H", "4f", 0.1591, 0.5194, 0.8368], ["H", "4f", 0.2532, 0.5024, 0.3769], ["H", "4f", 0.3777, 0.181, 0.4853], ["H", "4f", 0.3753, 0.6828, 0.9731], ["P", "4f", 0.3017, 0.5107, 0.1489], ["P", "4f", 0.2991, 0.501, 0.6682], ["O", "2e", 0.0393, 0.25, 0.7913], ["O", "2e", 0.4362, 0.25, 0.4579], ["O", "2e", 0.5557, 0.25, 0.0418], ["O", "2e", 0.985, 0.25, 0.2863], ["O", "4f", 0.1486, 0.0279, 0.7381], ["O", "4f", 0.201, 0.583, 1.002], ["O", "4f", 0.2587, 0.561, 0.2932], ["O", "4f", 0.2634, 0.0729, 0.5213], ["O", "4f", 0.2785, 0.1196, 0.1359], ["O", "4f", 0.3164, 0.6297, 0.6441], ["O", "4f", 0.4842, 0.0424, 0.8104]], "relaxed_in": "r²SCAN+U+rVV10 (U = 2.3 eV on Co)", "starting_structure": "a calculated one from the Materials Project"}, "ground_state": {"method": "r²SCAN+U+rVV10", "program": "dft", "energy_above_hull_meV_per_atom": 16, "magnetic_order": "antiferromagnetic", "kind_of_order_is_decided_in_this_method": false}, "notes_on_the_results": {"notes": ["Where the asymmetry is near 1, Vzz's sign and axis say little.", "The remaining notes are on the crystal's structure and ground state.", "The magnetic order is undecided, since the lowest states are too close to rank with confidence. The spins lie 7.2 Å or more apart and hardly couple, so they would be paramagnetic at all but the lowest temperatures.", "The electrons with a U may settle in several states, and this is the lowest that a search found in this cell."]}, "run_times": {"this_property": ["r²SCAN+U+rVV10 single point with electric field gradients (74 atoms, 48 k-points, spin-polarised): 3.0 min on 16 vCPUs (AMD EPYC)."]}}